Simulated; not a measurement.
{"formula": "LuMn4P2", "space_group": "P4_2/mnm", "property": "barrier to an atom's migration", "of": {"atom": "Mn", "mechanism": "vacancy", "path": "the easiest that leads in all three directions"}, "method": {"name": "r²SCAN in a supercell, on paths from nudged elastic bands in the learned potential PET-OMat", "program": "The DFT code, with UPET 0.3.1 and ASE 3.30 for the paths", "known_error": "For vacancies in eight pure metals in our tests, plain r²SCAN missed measured barriers by 0.12 eV on average."}, "notes": ["The barrier is the least energy, above the lowest form of one isolated vacancy, at which the hops that were found join into one network in three directions. The energy to make the vacancy, its binding to other defects, and zero-point motion are left out.", "The supercell has 56 atoms and repeats every 10.2 Å, with the crystal's lattice held. The vacancy is neutral, since the crystal is a metal.", "The potential's own figures come from structures that the learned potential PET-OMat relaxed and DFT didn't. The potential was trained on PBE.", "Only hops between Mn's own sites were tried, though in an alloy a path through another element's may be lower.", "The limiting hop is that of DFT's path, and needn't be the one that sets the potential's own barrier.", "The search follows a limited number of forms and hops, and can miss a lower path.", "Fixed settings of the search for hops, unless a run says otherwise: BFGS relaxes the defect's forms to 0.015 eV/Å or for 150 steps, whichever comes first. Each hop is first relaxed halfway along, in up to 5 of the roomiest ways past the atoms in between. Only hops that may bear on a barrier, and a few more, get a band, by one of those ways. Another way gets one only if its middle lies below that band's top, so a lower way can be missed. A band starts with 5 to 9 images between its ends, and has springs of 1 eV/Å² and the improved tangent. FIRE moves it to 0.3 eV/Å or for 25 steps, and then, with its top image climbing and looser limits for the others, to 0.04 eV/Å or for 80 steps. A band that passes a resting place is split there. A top image that hasn't settled is then moved on its own, by BFGS. A hop is given up if its ends relax to other places, if over 0.12 eV/Å is left on its top image, or if an atom jumps over 2.2 Å between images. In a larger cell BFGS relaxes each form and saddle to 0.01 eV/Å or for 110 steps, with a saddle kept from moving along its unstable mode, or along its band if none is found. It counts as lost there if its fastest atom's distance to one of its 4 nearest neighbours changes by over 0.3 Å. Any band still running 120 minutes into the search is stopped, and so is any relaxation at 180 minutes.", "Fixed settings of the denser bands in PET-OMat: up to 12 hops that still have no saddle, and may decide the easiest path or the barrier that was asked for, get such bands from two starts, and keep the lower. Those have 7 to 35 images between their ends, whatever number the run has set, and springs of 5 eV/Å². FIRE moves them whole for up to 250 steps, and only then do their top images climb, by BFGS. They are given up 220 minutes into the search, and in this potential the search's other two limits on time are 180 minutes longer than usual.", "Fixed settings of DFT's correction of a hop: it takes up to 10 quasi-Newton steps, which start from the potential's force constants and move no atom over 0.2 Å. They end once the next is predicted to change the energy by under 0.02 eV, or 0.06 after the last that is allowed, and that change is added. A saddle whose first forces reach 0.15 eV/Å (rms) is also tested by a step off it, if any step is left.", "The remaining notes are on the crystal's structure and ground state.", "r²SCAN can give a metal moments that are too large, or that the real one lacks, and can choose the wrong order."], "caution": "Some of these results are doubtful; see the notes after them.", "structure": {"cell": {"a": 7.238, "c": 3.742}, "sites": [["Lu", "2a", 0, 0, 0], ["Mn", "8i", 0.1579, 0.5881, 0], ["P", "4f", 0.2912, 0.2912, 0]], "relaxed_in": "r²SCAN", "starting_structure": "a calculated one, made by putting other elements into a structure from the Materials Project or the Crystallography Open Database and relaxing it with the learned potential PET-OMat"}, "values": {"barrier_in_all_three_directions_eV": 1.3, "hops_calculated_in_DFT": [{"between": "two Mn sites", "length_Å": 2.6, "direction": "along ⟨110⟩", "saddle_above_the_lowest_form_eV": 1.17}, {"between": "two Mn sites", "length_Å": 2.63, "saddle_above_the_lowest_form_eV": 1.3}], "neighbours_of_the_moving_atom": {"at_the_limiting_saddle": "2 P at 2.24 to 2.49 Å and 1 Lu at 2.91 Å", "nearest_other_atom_there": "Mn at 2.40 Å", "nearest_P_there_had_they_not_moved": "1.97 to 2.54 Å", "nearest_P_when_it_is_on_its_lattice_site": "3 at 2.36 to 2.41 Å"}, "by_the_learned_potential_alone": {"barrier_in_all_three_directions_without_size_correction_eV": 1.86, "energies_along_the_limiting_hop_without_size_correction_eV": [0.0, 0.24, 0.73, 0.99, 0.81, 0.32, 0.0], "limiting_hop_bows_by_Å": 0.0}}, "ground_state": {"method": "r²SCAN", "program": "dft", "energy_above_hull_meV_per_atom": 39, "magnetic_order": "antiferromagnetic"}, "notes_on_the_results": {"notes": ["The barrier isn't corrected for the strain between the defect and its periodic copies, which is often worth 0.1 eV. The potential's correction, from a cell of 280 atoms (15.0 Å), wasn't applied, since the potential misses r²SCAN's energy for a form or saddle here by over 0.2 eV. The potential's own barrier is about the same in both cells, at 1.86 and 1.86 eV.", "The supercell's net moment is 3.4 μB with the vacancy at rest, and 3.5 at the saddle, where the moving Mn has 3.3. Each was started from one pattern of spins, and other states of the spins or orbitals, which weren't searched, could shift the barrier. Hops that differ only in the spins of their two sites count as one, so another of them may be lower.", "On the potential's vacancy and saddle, r²SCAN found forces of 0.23 eV/Å (rms). Relaxing them in r²SCAN moved atoms by up to 0.15 Å. That took 2 steps for the vacancy and 2 steps for the saddle.", "Of 4 candidate hops, the potential has a finished band for 3. With no correction for the cell's size, it has the limiting hop's top at 0.99 eV. The lowest hop that this calculation left to the potential is one of 2.62 Å along ⟨210⟩, with its top at 1.10 eV. Those with no finished band include one of 3.74 Å along c, whose roughly relaxed middle lies at 3.76 eV.", "The easiest path takes 1.30 eV with a size correction, by a calculation that rests partly on structures which only the potential relaxed.", "For such a defect a potential can be much farther from DFT than for a simple ion in a salt. To the potential this lattice is stretched, with a mean tension of 11.0 GPa, which can shift its own values. PET-OMat takes no spins as input, and learned mostly from parallel ones.", "In the supercell the potential has 0.99 eV for the saddle that limits its own easiest path, and on the same structures, with no atom moved, a second potential, MACE-MPA-0, has 0.83 eV."]}, "run_times": {"this_property": ["The learned potential PET-OMat, relaxations and nudged elastic bands for a vacancy's hops, then single points of the smaller cell in MACE-MPA-0 (55 atoms, at least 3 paths, minima and saddles relaxed again with 279 atoms): 2.2 min on 16 vCPUs (AMD EPYC).", "The learned potential PET-OMat, finite-difference Hessian to precondition DFT's steps, 3 runs (55 atoms): 37 to 45 s each on 4 vCPUs (AMD EPYC), summing to 2.0 min.", "r²SCAN single point, 11 runs (55 atoms, 75 k-points, spin-polarised): 2.1 to 10 min each on 16 vCPUs, summing to 49 min.", "Together these used 14 vCPU-hours."]}}